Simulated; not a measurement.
{"series": "Crystals of Zr with 3 ligands bound by 1 B and 3 H, 1 ligand bound by 5 C", "what_changes": "the ligands, or the crystal's form", "about": "These values are gathered from the members' own records, and the series may have further members that aren't given here. A pair of members is compared in the methods that have both. The methods disagree on it if two put it in opposite orders, each by more than any stated margin, and it's otherwise too close to tell if one is within that margin. Signs are counted likewise. A percentage is null where the mean size is within the margin. Agreement between methods doesn't show that they're right.", "quantities": [{"quantity": "the static energy of sublimation, in kJ/mol", "methods_and_checks": ["Plane-wave PAW DFT in VASP 6.6.1, at 520 eV, without spin–orbit coupling. rev-vdW-DF2 relaxed the crystal, with its cell and in its starting symmetry unless a mode at Γ proved clearly unstable, and the free molecule. r²SCAN-D4, r²SCAN+rVV10 and, in all but the dearest crystals, PBE0-D4 are single points on those structures. The compound is taken to stay this crystal and to evaporate whole: melting, other crystal forms, the loss of a ligand and decomposition weren't calculated, so a value doesn't show that it can be sublimed. In a check against measurements, rev-vdW-DF2 met our marks for enthalpies and temperatures, but missed our mark for changes between like compounds. They're mostly halides, carbonyls, cyclopentadienyls and β-diketonates, with no amide or alkoxide. Some vibrations, single points and gases' shapes were redone after its first scores. On 69 measured crystals the enthalpy's mean error was 13% in rev-vdW-DF2, 13% in r²SCAN-D4, 19% in r²SCAN+rVV10 and 11% in PBE0-D4, with biases of +8%, +3%, +17% and +3%. Part of that is the measurements', as two of one compound differ by 13% on average, in the 39 that have several. In rev-vdW-DF2 the change between 92 like pairs was off by 14 kJ/mol (81% of its mean size), with the right sign in 40 of the 53 changes of 10 kJ/mol or more. On 29, the kelvins at which a measured pressure is reached were off by 8%, 12%, 8% and 12%, in that order of methods, and the pressures by a mean 1.0, 1.6, 1.0 and 1.7 powers of ten. For the 16 metal-organics, hypothetical packings included, log10 of the calculated pressure over the measured one averaged +1.2, +1.9, +0.1 and +2.4, and 9 M(acac)3's entropies of sublimation were 12 to 20% too high, which r²SCAN+rVV10's high enthalpies offset. Hypothetical packings were off by 24% in 25 enthalpies and 15% in 6 temperatures, in rev-vdW-DF2. The worst temperature, ZrBr4's, was off by -44%."], "members": [{"member": "Zr(C5Me5)(BH4)3 (C5Me5 is Cc1c(C)c(C)[c-](C)c1C; BH4 is [BH4-]) in P-1, COD 7003812", "rev-vdW-DF2": 110.3, "r²SCAN-D4": 88.9, "r²SCAN+rVV10": 104.2, "PBE0-D4": 89.8}, {"member": "Zr(C5Me5)(CH6B)3 (C5Me5 is Cc1c(C)c(C)[c-](C)c1C; CH6B is [BH3-]C) in P4_3, COD 7003810", "rev-vdW-DF2": 118.3, "r²SCAN-D4": 96.2, "r²SCAN+rVV10": 113.2, "PBE0-D4": 94.7}], "agreement": {"margin": 2.0, "all methods": {"on_each_member's_sign": {"agree": 2, "disagree": 0}, "on_each_pair's_order": {"agree": 1, "disagree": 0}}, "r²SCAN-D4 against rev-vdW-DF2": {"on_each_member's_sign": {"agree": 2, "disagree": 0}, "on_each_pair's_order": {"agree": 1, "disagree": 0}, "mean_difference": -21.7, "mean_absolute_difference_as_percent_of_the_mean_size": 19.0, "mean_absolute_difference_in_changes_between_members_as_percent_of_their_mean_size": 8.8}, "r²SCAN+rVV10 against rev-vdW-DF2": {"on_each_member's_sign": {"agree": 2, "disagree": 0}, "on_each_pair's_order": {"agree": 1, "disagree": 0}, "mean_difference": -5.6, "mean_absolute_difference_as_percent_of_the_mean_size": 4.9, "mean_absolute_difference_in_changes_between_members_as_percent_of_their_mean_size": 12.5}, "PBE0-D4 against rev-vdW-DF2": {"on_each_member's_sign": {"agree": 2, "disagree": 0}, "on_each_pair's_order": {"agree": 1, "disagree": 0}, "mean_difference": -22.0, "mean_absolute_difference_as_percent_of_the_mean_size": 19.3, "mean_absolute_difference_in_changes_between_members_as_percent_of_their_mean_size": 38.7}}}]}